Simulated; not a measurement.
{"film": "amorphous InGaZnO₄ of low density (4.75 g/cm³)", "defect": "one added Cl", "series": "Added Cl atoms in amorphous InGaZnO₄ of low density (4.75 g/cm³), from site to site", "method": "Plane-wave PAW DFT in our DFT code, at the one k-point (¼, ¼, ¼) and at the film's own fixed lattice. r²SCAN found the structures, with the middle of a smooth cutoff at 330 eV in the searches and then at 540 eV. HSE06, DD-PBE0 and HISS are single points at those structures, at 510 eV. DD-PBE0 has 1/ε∞ = 0.337 of exact exchange, by the film's calculated ε∞, and HISS is a double range-separated hybrid. An even number of electrons was relaxed without spin, and then tested for a lower magnetic state in r²SCAN, but not in the hybrids. \"HSE06, relaxed\" is no single point, but has each structure converged again in HSE06. At each charge DFT relaxed starting structures about the site. Where a first round of those gave a form of the wanted sort, with an even number of electrons, a learned potential proposed more. The lowest form of that sort was taken, which needn't be the lowest in the cell. Where hops were searched, it then settled, step by step, into any lower minimum that it reaches with its charge kept, either over less than 0.2 eV or, if that minimum is no hop away, by a way no higher than its lowest hop. The film wasn't annealed about it. Only the ion Cl⁻ was searched, between the film's atoms or in the place of an O that it pushes out. The first starts lay within about 3.5 Å of the chosen O, and were followed wherever they relaxed to. A formation energy has the Fermi level at the same method's conduction edge, counts Cl from ½Cl₂ at rest, and has Kumagai and Oba's correction for a charge's images. The edges are from a 2×2×2 mesh through Γ. Electrons that spread over more than a quarter of the atoms are the band's, and give no value. Atoms' charges and spins, lengths and harmonic wavenumbers are r²SCAN's, the last with all but the defect's own atoms held. A free energy adds the ideal gases, those atoms' modes and an O₂'s spin states, less the chosen O's three modes for each O of the film that those atoms include or replace, and no other change in the film's vibrations or edges. To see whether the glass itself had relaxed, each of r²SCAN's forms was undone and relaxed, which can miss a gain. A form one hop away wasn't, and may include one. It's the end of a hop that was recorded, and others may end lower. In, Ga and Zn count as bonded to O, F or N within 2.65, 2.35 and 2.5 Å, and to Cl within 0.35 more. Two anions are bonded within 2.1 Å, or 2.3 with Cl. A metal's count of O leaves out an added O₂. Its bond to O is broken or made if it passes that length by 0.15 Å on both sides. Coordinates are in Å from the middle of the defect's anions, or from the O that has most of a lone hole, as are a form's distances to the chosen site and to other forms. The film's change leaves out any atom that is added or taken out, with its bonds.", "film's_making": "The film is modelled by 8 cubic, periodic and stoichiometric cells of 168 atoms, with no surface and no hydrogen of their own. A learned potential cooled each from a melt, at 10 K/ps from 1,900 to 700 K, in a swollen box that it then released, which left it less dense, with wider voids. r²SCAN relaxed the cells to zero pressure, though a cube keeps a shear stress of about 1 GPa, and aged them: it put a vacancy (neutral, and +2) or a proton at each O, or a hydride beside each metal atom, relaxed, undid that and relaxed again, and kept any form that was over 0.04 eV lower with no O–O or metal–metal bond. A wider search can still find lower ones. A sputtered or ALD film isn't made so, and its structure may differ.", "known_errors": "At 30 sites of ten such defects in three compositions, r²SCAN's search was repeated with up to twice the starts and other random shakes. Of their 55 forms, 51 kept their energy within 0.05 eV. The other four differed by 0.3 to 0.5 eV (20 to 35% of r²SCAN's mean gap), two each way, so a search can miss a lower form. In cells four times as large, relaxed again in r²SCAN at the lower cutoff and with no new search, 55 formation energies moved by 0.13 eV, and 39 levels by 0.12 (root mean squares; both about 9% of that gap). Those of charged added O, of two holes and of two trapped electrons moved by up to 0.5. At the same structures, 16 r²SCAN levels differed in VASP by 0.04 eV, and 47 formation energies by 0.08 (root mean squares; 3 and 6% of that gap).", "lab_check": "No energy or level of this defect in an amorphous film was compared with a measurement, so those and their trends with composition are unchecked. In crystals, the enthalpies of making ZnCl₂, GaCl₃ and InCl₃ from their metals' oxides and Cl₂, with O₂ given off, were compared with measured ones, at 298 K and with r²SCAN's harmonic modes. HSE06's were 0.06 eV off for each Cl (a root mean square; 25% of these small enthalpies), within our bar of 0.2 eV, r²SCAN's 28%, DD-PBE0's 24% and HISS's 9%. HSE06's changes between metals were off by 12% of the measured changes, within our bar of 50%. None has dispersion, which would lower these open crystals, so errors may cancel there. HSE06's gap of amorphous InGaZnO₄ is 21% under measured ones, and DD-PBE0's and HISS's are 8 to 9% over.", "cell": {"atoms": "In24 Ga24 Zn24 O96", "side_Å": 13.65, "film's_density_g/cm³": 4.75}, "site": "cell 3, site 119, an O that was chosen at random, apart from its cell's others", "cell's_gap_eV": {"r²SCAN": 1.5, "HSE06": 2.6, "DD-PBE0": 4.14, "HISS": 3.46, "HSE06, relaxed": 2.64}, "calculated_static_permittivity_in_the_correction": 8.0, "charges": [{"charge": "−1", "starting_structures": "45", "it_is": "a chloride ion", "its_anions": [{"atom": "Cl", "its_metals_(and_how_many_O_each_has)": "Zn at 2.25 Å (3 O)", "Bader_charge_e": -0.67}], "from_the_chosen_site_Å": 6.13, "film's_change": {"furthest_move": "O by 2.05 Å", "move_over_0.5_Å": "3 O", "bonds_broken": "2 Zn–O", "bonds_made": "3 In–O, 1 Ga–O and 1 Zn–O"}, "atoms_within_3.5_Å_xyz": "Cl 0.00 0.00 0.00; Zn -0.61 0.27 2.14; Zn -1.95 -2.05 0.47; In 1.46 -2.62 -0.27; O -1.61 -1.43 2.35; O -0.55 -3.15 -0.25; O 2.99 -1.28 -0.49; O 1.87 0.96 -2.72; O 1.25 -2.11 -2.46", "its_own_atoms'_wavenumbers_cm⁻¹": [262, 131, 86], "formation_energy_eV": {"r²SCAN": -2.01, "HSE06": -1.85, "DD-PBE0": -2.5, "HISS": -2.19, "HSE06, relaxed": -1.88}, "of_which_the_images'_correction_in_r²SCAN_eV": 0.17, "to_add_for_a_free_energy_eV": {"against": "1 bar of Cl₂", "100 °C": 0.31}}], "notes": ["At charge −1, this is the form into which it settled while its hops were searched, 0.48 eV under the first search's lowest in r²SCAN."], "note_on_the_runs": "A run of rough relaxations has up to four, with the time of all and the steps of the longest.", "run_times": ["rough r²SCAN relaxations of a search, in our DFT code, 14 runs (168 to 169 atoms): 96 to 2,362 s each on 4 vCPUs (AMD EPYC, Intel Xeon).", "relaxations with a learned potential, and not DFT (169 atoms): 5 s on one shared H100.", "r²SCAN relaxation and single point, in our DFT code, 3 runs (168 to 169 atoms): 251 to 438 s each on 8 vCPUs (AMD EPYC, Intel Xeon).", "single points in HSE06, DD-PBE0, HISS, with the search for lower states, in our DFT code, 2 runs (169 atoms): 44 to 46 s each on one H100.", "HSE06 relaxation and single point, in our DFT code, 2 runs (169 atoms): 25 to 26 s each on one H100.", "r²SCAN force constants by finite differences, in our DFT code, 3 runs (168 to 169 atoms): 302 to 362 s each on 8 vCPUs (AMD EPYC, Intel Xeon).", "the molecule Cl₂ in each method, with its modes, in our DFT code (2 atoms): 190 s on 8 vCPUs (Intel Xeon).", "rough r²SCAN relaxations of a search, in our DFT code (168 atoms): 65 s on 8 vCPUs (AMD EPYC).", "single points in HSE06, DD-PBE0, HISS, with the search for lower states, in our DFT code (168 atoms): 40 s on one H200.", "HSE06 relaxation and single point, in our DFT code (168 atoms): 25 s on one H200.", "single points in r²SCAN, HSE06, DD-PBE0, HISS, with the search for lower states, in our DFT code (168 atoms): 146 s on one H200.", "single points in HSE06, with the search for lower states, in our DFT code (168 atoms): 39 s on one H200."]}